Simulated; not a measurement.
{"formula": "CoGe", "space_group": "P2_13", "property": "phonon spectrum", "method": {"name": "harmonic phonons by finite displacements in r²SCAN", "program": "The DFT code for the forces and phonopy 4.13 for the interpolation, with our own scripts for the force constants and sums", "known_error": "In our tests on crystals that r²SCAN makes magnetic metals, the highest optical frequency at Γ, without any longitudinal shift, was typically 4% from the measured one and at worst 19% (12 crystals), but it gave a stable ferromagnet (hcp Co) a large imaginary mode in two programs."}, "notes": ["The force constants are from frozen waves at 6 distinct wavevectors, on a superlattice that is at least 12 Å across.", "Its magnetic state has less symmetry than its space group, as has any distortion that comes with it, which can split modes, and where it makes two kinds of one named point, the softer is listed.", "The electrons are smeared by 0.15 eV, which weakens any anomaly that comes from the Fermi surface.", "The sums over the modes are given whether or not the crystal survives to each temperature, and leave out anharmonicity, thermal expansion, the electrons' part and the spins' part.", "The k-points can move a metal's low modes far: in our tests a denser mesh raised one by half in one metal, and made a large imaginary one real in another.", "The spectrum is that of this magnetic state, and weak moments that the real metal lacks could hide an instability.", "An instability that the Fermi surface causes between the calculated wavevectors could be missed, as could a weak one to a uniform strain.", "The Debye temperature is that of a Debye spectrum with the same mean frequency, and can lie far from the usual one, which rests on the sound waves.", "The dispersion's lines are in the reciprocal axes of the conventional cell, and run from Γ up to the wave that doubles the primitive cell. A point with * is interpolated, which is least sure for the lowest branches, and can make a real mode imaginary. The moments make some equivalent directions unlike. Each line is only one of those, and its indices don't say which.", "The remaining notes are on the crystal's structure and ground state.", "A real form can lie above another if it is made at high pressure or temperature. DFT can also misrank two forms, as r²SCAN puts rutile above anatase, and hcp Co above bcc.", "r²SCAN puts the magnetic metals Cr, Fe and Co too low in energy beside many of their compounds, so one that has been made can seem unstable, most of all where that element is among its competing phases."], "caution": "Some of these results are doubtful; see the notes after them.", "structure": {"cell": {"a": 4.587}, "sites": [["Co", "4a", 0.1138, 0.1138, 0.1138], ["Ge", "4a", 0.4103, 0.4103, 0.4103]], "relaxed_in": "r²SCAN", "starting_structure": "a calculated one from the Materials Project"}, "values": {"has_imaginary_modes": false, "highest_frequency_cm-1": 304, "optical_frequencies_at_gamma_cm-1": [142, 142, 151, 157, 157, 157, 193, 193, 194, 221, 226, 227, 227, 237, 237, 238, 241, 241, 295, 295, 296], "frequencies_at_zone_boundary_cm-1": {"X": [103, 105, 108, 109, 134, 138, 156, 158, 164, 171, 180, 181, 202, 203, 211, 217, 237, 238, 251, 255, 274, 276, 302, 304], "M": [108, 112, 118, 121, 134, 136, 144, 148, 161, 165, 178, 180, 202, 216, 221, 224, 229, 234, 245, 246, 287, 288, 290, 292], "R": [111, 111, 115, 115, 125, 138, 138, 142, 183, 186, 186, 190, 196, 196, 200, 200, 243, 248, 249, 249, 287, 288, 288, 289]}, "dispersion_cm-1": {"(ζ, 0, 0)": {"ζ = 0": [0, 0, 0, 142, 142, 151, 157, 157, 157, 193, 193, 194, 221, 226, 227, 227, 237, 237, 238, 241, 241, 295, 295, 296], "ζ = 1/8*": [28, 31, 45, 140, 143, 149, 155, 156, 158, 189, 189, 192, 213, 224, 229, 231, 234, 238, 241, 243, 246, 294, 296, 297], "ζ = 1/4*": [56, 59, 87, 135, 139, 149, 150, 156, 159, 179, 184, 187, 205, 220, 222, 230, 235, 237, 246, 249, 255, 290, 298, 301], "ζ = 3/8*": [82, 85, 116, 125, 128, 144, 153, 157, 165, 169, 176, 185, 201, 213, 216, 219, 236, 238, 250, 254, 265, 284, 301, 303], "ζ = 1/2": [103, 105, 108, 109, 134, 138, 156, 158, 164, 171, 180, 181, 202, 203, 211, 217, 237, 238, 251, 255, 274, 276, 302, 304]}, "(ζ, ζ, 0)": {"ζ = 0": [0, 0, 0, 142, 142, 151, 157, 157, 157, 193, 193, 194, 221, 226, 227, 227, 237, 237, 238, 241, 241, 295, 295, 296], "ζ = 1/8*": [32, 39, 66, 140, 143, 148, 151, 156, 160, 183, 187, 189, 210, 221, 227, 232, 236, 240, 242, 245, 246, 293, 296, 298], "ζ = 1/4*": [63, 78, 117, 132, 137, 142, 149, 157, 166, 168, 171, 181, 200, 215, 222, 229, 232, 241, 246, 249, 263, 290, 296, 301], "ζ = 3/8*": [92, 110, 118, 122, 134, 137, 149, 153, 162, 167, 174, 182, 199, 214, 218, 223, 229, 237, 246, 251, 278, 287, 293, 298], "ζ = 1/2": [108, 112, 118, 121, 134, 136, 144, 148, 161, 165, 178, 180, 202, 216, 221, 224, 229, 234, 245, 246, 287, 288, 290, 292]}, "(ζ, ζ, ζ)": {"ζ = 0": [0, 0, 0, 142, 142, 151, 157, 157, 157, 193, 193, 194, 221, 226, 227, 227, 237, 237, 238, 241, 241, 295, 295, 296], "ζ = 1/8*": [43, 44, 76, 142, 142, 147, 149, 156, 161, 177, 186, 186, 207, 220, 223, 234, 239, 239, 244, 246, 248, 293, 296, 298], "ζ = 1/4": [82, 83, 125, 130, 136, 141, 150, 150, 159, 173, 173, 175, 203, 212, 212, 228, 231, 241, 249, 250, 271, 290, 294, 299], "ζ = 3/8*": [108, 110, 116, 122, 128, 134, 139, 147, 171, 174, 178, 193, 203, 203, 211, 215, 221, 245, 249, 251, 284, 288, 291, 295], "ζ = 1/2": [111, 111, 115, 115, 125, 138, 138, 142, 183, 186, 186, 190, 196, 196, 200, 200, 243, 248, 249, 249, 287, 288, 288, 289]}}, "density_of_states": {"bin_width_cm-1": 20, "percent_of_modes": [0, 0, 1, 1, 3, 7, 11, 11, 10, 7, 12, 11, 10, 3, 12, 1]}, "mean_frequency_cm-1": 194, "mean_frequency_by_element_cm-1": {"Co": 198, "Ge": 190}, "debye_temperature_of_the_mean_frequency_K": 373, "widest_gap_cm-1": 0, "zero_point_energy_meV_per_atom": 36.1, "vibrational_free_energy_meV_per_atom": {"50 K": 36, "100 K": 34, "200 K": 19, "298 K": -7, "600 K": -126, "1000 K": -344}, "vibrational_entropy_J_per_K_mol_atoms": {"50 K": 1.6, "100 K": 7.9, "200 K": 20.2, "298 K": 29.0, "600 K": 45.8, "1000 K": 58.3}, "isochoric_heat_capacity_J_per_K_mol_atoms": {"50 K": 4.6, "100 K": 13.7, "200 K": 21.0, "298 K": 23.1, "600 K": 24.5, "1000 K": 24.8}, "isochoric_specific_heat_at_298_K_J_per_g_K": 0.35, "mean_on_site_force_constant_N_per_m": {"Co": 149, "Ge": 173}, "rms_displacement_along_one_axis_at_298_K_Å": {"Co": 0.071, "Ge": 0.069}, "rms_displacement_along_one_axis_at_0_K_Å": {"Co": 0.04, "Ge": 0.038}}, "measured": ["Measured: Debye temperature 403 K (calorimetric, T^3 term of the low-temperature heat capacity)."], "ground_state": {"method": "r²SCAN", "program": "dft", "energy_above_hull_meV_per_atom": 84, "magnetic_order": "antiferromagnetic", "kind_of_order_is_decided_in_this_method": false}, "notes_on_the_results": {"notes": ["The zone's boundary is listed only where a wave doubles the cell. The softest mode there has 60% of its kinetic energy on Ge and 40% on Co, and moves the atoms mostly across the wavevector. Co moves furthest.", "The spectrum has no gap wider than 6 cm⁻¹.", "It's calculated as a metal, without LO–TO splitting, so if the real crystal has a gap, the top of each band of modes may be too low.", "The forces are those of its calculated antiferromagnetic order at 0 K.", "The remaining notes are on the crystal's structure and ground state.", "The crystal lies 84 meV per atom above another structure of this formula, one built by analogy with a form of NiGe, in space group Pnma.", "The magnetic order is undecided, since the lowest states are too close to rank with confidence. DFT often gives a metal weak moments that the real one lacks, so this one's may not be real.", "In its magnetic order, a distortion strains the crystal by up to 0.5% and shifts atoms by up to 0.02 Å, which is averaged out in the structure that is given."]}, "run_times": {"this_property": ["r²SCAN single point, 26 runs (spin-polarised): from 56 s (16 atoms, 8×8×8 k-mesh) to 6.3 min (32 atoms, 256 k-points) on 16 vCPUs (AMD EPYC), summing to 2.1 h.", "r²SCAN single point, 81 runs (spin-polarised): from 77 s (16 atoms, 8×8×8 k-mesh) to 14 min (32 atoms, 256 k-points) on 16 vCPUs, summing to 7.9 h.", "phonopy, phonon spectrum and thermal properties from given force constants (8 atoms): 2 s on 4 vCPUs (AMD EPYC).", "phonopy, phonon density of states from given force constants (8 atoms): 1 s on 4 vCPUs (Intel Xeon).", "phonopy, phonon dispersion from given force constants (8 atoms): 2 s on 4 vCPUs (AMD EPYC).", "Together these used 160 vCPU-hours."]}}